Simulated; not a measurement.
{"formula": "Zn3BeTe4", "space_group": "P-43m", "property": "refractive index and optical absorption", "method": {"name": "r²SCAN with spin–orbit coupling, by independent particles, with the shift that would give HSE06's gap without the coupling, and without excitons, local fields or phonons", "program": "dft", "known_error": "In our tests it missed 15 measured gaps of compounds of Tl, Pb or Bi by 0.4 eV on average, mostly too low, and eight refractive indices were 4% too high."}, "notes": ["Each transition is smeared by 0.1 eV, which limits how well an onset is placed.", "The onsets share the error of HSE06's gap. In our tests on 150 semiconductors to which it gave 1 to 4 eV, HSE06 missed the measured gap by 0.3 eV on average, and was up to about 1 eV too narrow in ionic ones.", "The remaining notes are on the crystal's structure and ground state.", "The gap in r²SCAN+rVV10 is typically 20 to 30% too narrow, by our tests.", "With spin–orbit coupling a gap in r²SCAN+rVV10 is usually too narrow, so it needn't be nearer the real one than the gap without."], "caution": "Some of these results are doubtful; see the notes after them.", "values": {"refractive_index_at_long_wavelengths": 2.69, "electronic_permittivity": 7.26, "refractive_index_at_589_nm": 2.93, "abbe_number": null, "onset_of_direct_absorption_at_1_per_μm_eV": 2.62, "onset_above_band_gap_eV": 0.11, "onset_of_direct_absorption_at_10_per_μm_eV": 3.39, "direct_absorption_at_589_nm_per_μm": 0, "efficiency_of_an_ideal_solar_cell_0.5_μm_thick_by_direct_absorption_percent": 9.8}, "structure": {"cell": {"a": 5.973}, "sites": [["Zn", "3c", 0, 0.5, 0.5], ["Be", "1a", 0, 0, 0], ["Te", "4e", 0.2393, 0.2393, 0.2393]], "relaxed_in": "r²SCAN+rVV10", "starting_structure": "a calculated one, made by putting other elements into a structure from the Materials Project or the Crystallography Open Database and relaxing it with the learned potential PET-OMat"}, "ground_state": {"method": "r²SCAN+rVV10", "program": "dft", "energy_above_hull_meV_per_atom": 12, "magnetic_order": "none"}, "notes_on_the_results": {"notes": ["Every transition is moved up by 0.45 eV, which without the coupling would make the least direct gap 2.81 eV, as in HSE06. The coupling narrows r²SCAN's least direct gap by 0.28 eV, to 2.08 eV, which the shift makes 2.53 eV. It narrows r²SCAN's band gap by 0.28 eV, and the same change turns the 2.78 eV in HSE06 into 2.50 eV.", "Up to 10 eV, the mean ε₂, smoothed, has a peak of 20 at 5.3 eV.", "The index rises by 0.2397 from 656 to 486 nm, for an Abbe number of 8.0, which doesn't count, since the crystal absorbs at or near those wavelengths.", "Sunlight (AM1.5G) offers 6.1 mA/cm² above the band gap of 2.50 eV, of which a film 500 nm thick on a mirror, with no reflection at its front, absorbs 4.8. With only the radiative loss of a perfect absorber with that gap, a film's efficiency would be 9.8%.", "Without the coupling, by the same functional and shift, absorption would reach 1 per μm at 2.86 eV, which is 0.08 eV above its band gap of 2.78 eV; the index at 589 nm would be 2.91; the Abbe number would be 9.6; a film's efficiency would be 6.1%."]}, "run_times": {"this_property": ["r²SCAN single point, 2 runs (8 atoms): 2 s (54 k-points) and 5 s (256 k-points) on 4 vCPUs (AMD EPYC).", "r²SCAN single point with band energies, 2 runs (8 atoms, 54 k-points): 4 s (bands at 4 k-points) and 7 s (bands at 19 k-points) on 4 vCPUs (AMD EPYC).", "HSE06 single point (8 atoms, 54 k-points): 10 s on 16 vCPUs (AMD EPYC).", "r²SCAN+SOC single point with band energies (8 atoms, 54 k-points, with a search for the band edges): 28 s on 16 vCPUs (AMD EPYC).", "r²SCAN+SOC single point with independent-particle optics (8 atoms, 5×5×5 k-mesh, 20×20×20 k-mesh for the optics, 78 empty bands): 13 min on 16 vCPUs (AMD EPYC).", "r²SCAN single point with independent-particle optics (8 atoms, 5×5×5 k-mesh, 20×20×20 k-mesh for the optics, 39 empty bands): 2.1 min on 16 vCPUs (Intel Xeon).", "r²SCAN single point with independent-particle optics (8 atoms, 5×5×5 k-mesh, 39 empty bands): 45 s on 4 vCPUs (AMD EPYC).", "Together these used 4.2 vCPU-hours."]}}